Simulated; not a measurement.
{"formula": "Au3Ge2Bi2", "space_group": "C2/m", "property": "plasma frequency and Fermi velocity", "method": {"name": "r²SCAN+rVV10", "program": "The DFT code and BoltzTraP2 26.3.1", "known_error": "In our tests on 28 metals, its plasma frequencies missed the measured ones by 13% in the median and were mostly too high, most of all in the magnets Fe and FeSn, at 1.7 and 2.6 times the measured."}, "notes": ["BoltzTraP2 interpolated the bands from 2434 irreducible k-points. The sums over the Fermi surface are at 300 K, without spin–orbit coupling. The plasma frequency is Drude's, unscreened. All electrons are taken to have one mean free path λ, which isn't calculated. Correlations that make electrons heavier are left out."], "values": {"plasma_frequency_eV": 4.71, "rms_fermi_velocity_1e5_m_per_s": 7.48, "resistivity_times_mean_free_path_1e-16_ohm_m2": 17.8, "lowest_plasma_frequency_eV": 4.16, "highest_plasma_frequency_eV": 5.26, "resistivity_times_mean_free_path_along_best_axis_1e-16_ohm_m2": 15.3, "resistivity_times_mean_free_path_along_worst_axis_1e-16_ohm_m2": 21.0}, "structure": {"cell": {"a": 10.987, "b": 4.291, "c": 7.207, "beta": 88.25}, "sites": [["Au", "2a", 0, 0, 0], ["Au", "4i", 0.2223, 0, 0.7638], ["Ge", "4i", 0.3637, 0, 0.0486], ["Bi", "4i", 0.1383, 0, 0.3881]], "relaxed_in": "r²SCAN+rVV10", "starting_structure": "a calculated one from the Alexandria database"}, "ground_state": {"method": "r²SCAN+rVV10", "program": "dft", "energy_above_hull_meV_per_atom": 123, "magnetic_order": "none"}, "notes_on_the_results": {"notes": ["The plasma frequency is 5.26 eV along b, 4.63 at 15° from a and 4.16 at 15° from the normal to the ab plane, with a root mean square of 4.71. On their own k-mesh, these sums have 0.37 states per eV and atom at the Fermi level.", "The resistivity times λ is 15.3 × 10⁻¹⁶ Ω m² along b, 18.0 at 19° from a and 21.0 at 19° from the normal to the ab plane, with a harmonic mean of 17.8."]}, "run_times": {"this_property": ["r²SCAN+rVV10 single point with band energies, 8 runs (7 atoms, 288 k-points): from 13 s (bands at 148 k-points) to 32 s (bands at 1,217 k-points) on 16 vCPUs (Intel Xeon), summing to 3.0 min.", "BoltzTraP2, band interpolation and Boltzmann transport, 4 runs (7 atoms, 5 bands): from 5 s (148 irreducible k-points) to 30 s (2,434 irreducible k-points) on 4 vCPUs (AMD EPYC), summing to 51 s.", "Together these used 51 vCPU-minutes."]}}